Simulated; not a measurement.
{"formula": "Sr3Se2S", "space_group": "Immm", "property": "Bader charges", "method": {"name": "r²SCAN+rVV10, with Bader's analysis of the density", "program": "our DFT code", "known_error": "In our tests on over 100 crystals, our DFT code's and VASP's mean charges of an element differed by 0.01 e in the median, and by about 0.3 e at most, in perchlorates, where our DFT code's match a calculation with all the electrons."}, "notes": ["A Bader charge is not an oxidation state: in a salt it's usually smaller, and in an alloy it also counts how the atoms share the space.", "Our own script averages the atoms' charges, and gives any maximum of the density on a bond between two like atoms of a non-metal or metalloid to those atoms.", "The remaining notes are on the crystal's structure and ground state.", "The gap in r²SCAN+rVV10 is typically 20 to 30% too narrow, by our tests."], "values": {"mean_charges_e": {"Sr": 1.51, "Se": -1.5, "S": -1.53}, "mean_basin_volumes_Å3": {"Sr": 19.3, "Se": 40.5, "S": 37.1}}, "structure": {"cell": {"a": 4.357, "b": 6.173, "c": 13.086}, "sites": [["Sr", "2a", 0, 0, 0], ["Sr", "4i", 0, 0, 0.3389], ["Se", "4j", 0.5, 0, 0.1677], ["S", "2d", 0.5, 0, 0.5]], "relaxed_in": "r²SCAN+rVV10", "starting_structure": "a calculated one from the Alexandria database"}, "ground_state": {"method": "r²SCAN+rVV10", "program": "our DFT code", "energy_above_hull_meV_per_atom": 7, "magnetic_order": "none"}, "run_times": {"this_property": ["Our DFT code, r²SCAN+rVV10 single point with Bader charges (6 atoms, 240 k-points): 16 s on 4 vCPUs (AMD EPYC)."]}}